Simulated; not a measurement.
{"formula": "Ba2SI2", "space_group": "R-3m", "property": "band gap", "method": {"name": "HSE06, without phonons or spin–orbit coupling, but for the values that name the coupling", "program": "dft", "known_error": "In our tests on 150 semiconductors to which it gave 1 to 4 eV, HSE06 missed the measured gap by 0.3 eV on average, and was up to about 1 eV too narrow in ionic ones."}, "notes": ["The change that spin–orbit coupling makes to the gap is from HSE06 made self-consistent with it.", "In our tests on 16 gaps under 4 eV, HSE06 with the coupling was 0.2 eV narrower than measured on average, and it can be 1 eV narrower in an ionic crystal.", "Coordinates of k are in the reciprocal axes of the conventional cell."], "values": {"band_gap_eV": 3.61, "gap_type": "indirect", "valence_top_at": "Γ", "conduction_bottom_at": "zone-boundary point k = (0, 0.5, 1)", "least_direct_gap_eV": 3.9, "least_direct_gap_at": "zone-boundary point k = (0.5, 0, 0.5)", "band_gap_with_spin_orbit_eV": 3.4, "least_direct_gap_with_spin_orbit_eV": 3.66}, "structure": {"cell": {"a": 4.747, "c": 32.587}, "sites": [["Ba", "6c", 0, 0, 0.3874], ["S", "3a", 0, 0, 0], ["I", "6c", 0, 0, 0.2176]], "relaxed_in": "r²SCAN+rVV10", "starting_structure": "a calculated one from the Alexandria database"}, "ground_state": {"method": "r²SCAN+rVV10", "program": "dft", "energy_above_hull_meV_per_atom": 99, "band_gap_eV": 3.03, "band_gap_with_spin_orbit_eV": 2.84, "magnetic_order": "none"}, "run_times": {"this_property": ["HSE06 single point (5 atoms, 32 k-points): 16 s on 16 vCPUs (Intel Xeon).", "HSE06 single point with band energies (5 atoms, 25 k-points, bands at 2 k-points): 12 s on 16 vCPUs (Intel Xeon).", "HSE06+SOC single point with band energies (5 atoms, 25 k-points, bands at 2 k-points): 28 s on 16 vCPUs (AMD EPYC).", "Together these used 15 vCPU-minutes."]}}